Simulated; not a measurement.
{"formula": "Sc7Mg", "space_group": "I4mm", "property": "a calculation that gave no result", "of": {"calculation": "a calculation of field gradients", "settings": {"element": "Sc", "spin_orbit": false}}, "method": {"name": "a calculation of field gradients, for the crystal as relaxed in r²SCAN", "program": "dft"}, "notes": ["The remaining notes are on the crystal's structure and ground state.", "r²SCAN can give a metal moments that are too large, or that the real one lacks, and can choose the wrong order."], "caution": "The crystal's structure or ground state is in some doubt; see the notes after the results.", "structure": {"cell": {"a": 6.757, "c": 8.735}, "sites": [["Sc", "2a", 0, 0, 0], ["Sc", "4b", 0, 0.5, 0.0004], ["Sc", "8c", 0.2472, 0.2472, 0.2549], ["Mg", "2a", 0, 0, 0.5046]], "relaxed_in": "r²SCAN", "starting_structure": "a calculated one from the Alexandria database"}, "ground_state": {"method": "r²SCAN", "program": "dft", "energy_above_hull_meV_per_atom": 79, "magnetic_order": "antiferromagnetic"}, "notes_on_the_results": {"notes": ["The electrons settled in another state when they were calculated again.", "The remaining notes are on the crystal's structure and ground state.", "The crystal's structure is within 0.1 Å of space group I4/mmm.", "The crystal's relaxation began in space group Fm-3m with 8 atoms in the primitive cell, and didn't keep that symmetry.", "Against the structure on which the magnetic orders were first compared, the lowest one's relaxation strains the crystal by up to 6.2%."]}, "run_times": {"this_calculation": ["r²SCAN single point with electric field gradients, 4 runs (16 atoms, spin-polarised): from 2.0 min (216 k-points) to 5.9 min (490 k-points) on 16 vCPUs (AMD EPYC), summing to 15 min."]}}